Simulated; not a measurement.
{"formula": "Y2Co4InGe3", "space_group": "P-4m2", "property": "relaxed structure and formation energy", "method": {"name": "r²SCAN", "program": "dft", "known_error": "On magnetic metals in our tests, it missed measured formation enthalpies by 0.08 eV per atom and volumes by 2% on average. Its competing phases and elements may have used any of our builds. Put on one zero, their energies agreed within 0.13 meV per atom in nine of ten, but about one magnetic run in fifty ended in another state."}, "notes": ["The hull is built from a list of measured and predicted phases of these elements, in the same method. Most of those were relaxed by a learned potential and then loosely by DFT, which in a few left the potential's cell as it was.", "In our tests the cohesive energies of 22 transition metals missed by 0.4 eV per atom on average, and a compound carries its elements' errors in proportion.", "The states at the Fermi level are averaged over about 0.1 eV.", "A label such as Co1 counts that element's sites, in the structure's order.", "Our list of phases has no other structure of this formula, so none was compared.", "r²SCAN puts the magnetic metals Cr, Fe and Co too low in energy beside many of their compounds, so one that has been made can seem unstable, most of all where that element is among its competing phases. In our tests, the formation energies of CoSb, Co₂P, Zr₂Co, HfCo₂, FeGe, FeSi and Cr₃Si lay about 0.1 to 0.2 eV per atom above measured ones, but those of Pt's alloys with Cr or Fe (CrPt₃, FePt, FePt₃ and Fe₃Pt) lay about as far below.", "r²SCAN can give a metal moments that are too large, or that the real one lacks, and can choose the wrong order."], "caution": "Some of these results are doubtful; see the notes after them.", "structure": {"cell": {"a": 4.008, "c": 10.312}, "sites": [["Y", "2g", 0, 0.5, 0.2372], ["Co", "1a", 0, 0, 0], ["Co", "1b", 0.5, 0.5, 0], ["Co", "2g", 0, 0.5, 0.6527], ["In", "1c", 0.5, 0.5, 0.5], ["Ge", "1d", 0, 0, 0.5], ["Ge", "2g", 0, 0.5, 0.8793]], "relaxed_in": "r²SCAN", "before_relaxation": {"source": "a guess, made by putting other elements into a known structure and scaling its cell", "space_group": "P-4m2", "cell": {"a": 4.071, "c": 9.843}, "sites": [["Y", "2g", 0, 0.5, 0.254], ["Co", "1a", 0, 0, 0], ["Co", "1b", 0.5, 0.5, 0], ["Co", "2g", 0, 0.5, 0.6315], ["In", "1c", 0.5, 0.5, 0.5], ["Ge", "1d", 0, 0, 0.5], ["Ge", "2g", 0, 0.5, 0.8709]]}}, "values": {"formation_energy_eV_per_atom": -0.37, "energy_above_hull_meV_per_atom": 140, "cohesive_energy_eV_per_atom": 4.49, "band_gap_eV": 0.0, "states_at_fermi_level_per_eV_per_atom": 0.55, "unenhanced_sommerfeld_coefficient_mJ_per_K2_per_mol_of_atoms": 1.29, "density_g_per_cm3": 7.48, "volume_Å3_per_atom": 16.56, "magnetic_order": "antiferromagnetic", "kind_of_order_is_decided_in_this_method": true, "net_moment_μB_per_formula_unit": 0.0, "dimensions_of_bonding": 3, "is_polar": false, "nearest_neighbours_Å": {"Co–Ge": 2.34, "Co–In": 2.55, "Y–Co": 3.05}, "neighbours": {"Y": "8 Co (4 at 3.05 and 4 at 3.16 Å), 6 Ge (4 at 3.08 and 2 at 3.37 Å) and 2 In at 3.37 Å [1 more Ge at 3.69 Å]", "Co1 and Co2": "4 Ge at 2.36 Å, 4 Co at 2.83 Å and 4 Y at 3.16 Å", "Co3": "3 Ge (1 at 2.34 and 2 at 2.55 Å), 2 In at 2.55 Å and 4 Y at 3.05 Å", "In": "4 Co at 2.55 Å, 4 Ge at 2.83 Å and 4 Y at 3.37 Å [distorted cuboctahedron]", "Ge1": "4 Co at 2.55 Å, 4 In at 2.83 Å and 4 Y at 3.37 Å [distorted cuboctahedron]", "Ge2": "5 Co (1 at 2.34 and 4 at 2.36 Å) and 4 Y at 3.08 Å [1 more Y at 3.69 Å]"}, "shortest_distances_of_other_pairs_Å": {"Ge–Ge": 3.77}, "lowest_mixture_of_other_formulas": [{"formula": "YCo2Ge2", "space_group": "I4/mmm", "share_of_atoms": 0.65, "formation_energy_eV_per_atom": -0.557, "structure_is_from": "the Materials Project"}, {"formula": "YIn3", "space_group": "Pm-3m", "share_of_atoms": 0.12, "formation_energy_eV_per_atom": -0.528, "structure_is_from": "the Materials Project"}, {"formula": "Co", "share_of_atoms": 0.12}, {"formula": "Y4Co2InGe4", "space_group": "C2/m", "share_of_atoms": 0.11, "formation_energy_eV_per_atom": -0.773, "structure_is_from": "OQMD"}], "energy_above_that_mixture_meV_per_atom": 140}, "notes_on_the_results": {"notes": ["DFT reaches this structure both by itself and after a learned potential has taken the relaxation's first steps. No distortion of lower symmetry was looked for, except any that an order of spins or orbitals brings, so the crystal may be unstable against one.", "The formation energy is relative to hcp Y (ferromagnetic in r²SCAN, unlike the real metal; the moments lower that metal by about 40 meV per Y atom), ferromagnetic fcc Co (lower in r²SCAN than its usual form), tetragonal In and diamond Ge.", "In its magnetic order, a distortion strains the crystal by up to 1.1% and shifts atoms by up to 0.07 Å, which is averaged out in the structure that is given."]}, "run_times": {"relaxation_and_ground_state": ["The learned potential PET-OMat, first guess at the structure, which DFT may not use (10 atoms): 7 s on 4 vCPUs (AMD EPYC).", "r²SCAN single point, 3 runs (10 atoms, spin-polarised): from 2.0 min to 4.6 min (both of those: 64 k-points) on 4 vCPUs (AMD EPYC), summing to 9.2 min.", "r²SCAN single point (20 atoms, 128 k-points, spin-polarised, light settings): 3.6 min on 16 vCPUs (AMD EPYC).", "r²SCAN relaxation, 5 runs (spin-polarised): from 23 s (10 atoms, 256 k-points, 4 steps) to 3.4 min (20 atoms, 128 k-points, 8 steps) on 16 vCPUs (AMD EPYC), summing to 6.4 min.", "r²SCAN relaxation (10 atoms, 100 k-points, spin-polarised, 6 steps): 49 s on 4 vCPUs (AMD EPYC).", "r²SCAN single point, 5 runs (10 atoms, 256 k-points, light settings): from 15 s to 74 s (spin-polarised) on 4 vCPUs (AMD EPYC), summing to 3.0 min.", "r²SCAN single point, 14 runs (spin-polarised): from 19 s (10 atoms, 588 k-points) to 2.0 min (20 atoms, 400 k-points) on 16 vCPUs (AMD EPYC), summing to 10 min.", "r²SCAN single point with band energies (20 atoms, 400 k-points, bands at 219 k-points, spin-polarised): 4.0 min on 16 vCPUs (AMD EPYC).", "Together these used 7.2 vCPU-hours."]}}